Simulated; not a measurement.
{"material": "ScPd₃ on AlGaN₂(000-1)", "family": "contacts to nitride semiconductors", "design": {"semiconductor": "AlGaN2", "face": "(000-1)", "contact": "ScPd3"}, "name": "ScPd₃ on AlGaN₂(000-1)", "semiconductor": "AlGaN2", "semiconductor_face": "(000-1)", "contact": "ScPd3", "contact_structure": "relaxed from COD 1523568", "contact_space_group": "Pm-3m", "spin": "none, so any magnetic order is left out", "terminating_element": null, "segregated_element": null, "method": "Periodic cells of alternating semiconductor and contact, each with two interfaces and its own orientation of the contact, which takes the strain. The learned potential PET-MAD chose each cell's endings and arrangement. Our DFT code then relaxed all but the semiconductor's middle in r²SCAN (PAW, 480 eV). A barrier joins r²SCAN's Fermi level to the bulk's HSE06 band edges through the electrostatic potential in that middle, with spin–orbit coupling in the valence edge. It is the named face's, and the interface energy is the mean of that face's and the opposite one's. The interface energy is against the bulk semiconductor and the strained contact, whose strain energy is the learned potential's, at the chemical potentials given, which are in the middle of any range that is left free, and against the pure element for any added atoms. That with no reservoir has each cell at the potentials that favour it least, of those that the two crystals allow with the difference between the two mixed elements held as given. A relaxation has settled once its forces are under 0.12 eV/Å and the next step promises under 0.03 eV, or once they are under 0.35 eV/Å and two steps have gained under 0.03 eV.", "check_against_measurements": {"summary": "This method failed its comparison with measurements on such contacts. Against published electron barriers of 13 contacts on GaN and AlN, it was 1.16 eV off (root mean square), though studies of n-type and p-type layers differ by more than that among themselves. Within one study, the difference between two contacts was 1.00 eV off, which is worse than the 0.42 eV of predicting none. AlGaN₂, BN, most compounds and interface energies are unchecked. That comparison came before the search was made to favour stoichiometric faces, and a rerun of most of its cases was still worse than predicting none. The calculated gaps of GaN and AlN are 3.15 and 5.61 eV, against a measured 3.43 (Liu et al., MRS Proceedings) and 6.02 (Physical Review B 82, 075208, 2010). So these values are this method's, and aren't known to be a real contact's.", "properties": {}}, "notes": ["with one cell, the barrier is that of the arrangement found, and another search could give a different one", "across this face the ordered alloy is a stack of pure planes, and each face is tried with only three of its four endings, so which parent compound's layer the contact meets, and a surplus of up to a plane, needn't be a preference", "on this polar face the barrier is rough, as the potential's slope in the semiconductor's middle is followed in a straight line to the face", "every interface is clean and at 0 K; the search lets the outer 3 to 4 Å of each crystal mix, which for a reactive metal can take up most or all of the contact, as that may be only 11 Å thick", "the search is short and can miss the lowest arrangement, and the barriers have no image lowering or band bending", "the k-mesh is shifted to leave out the zone's centre, so states at a band's very edge aren't sampled; a negative barrier means that the Fermi level lies in the band, and its size is rough", "VASP supplied the band edges' small steps from the k-mesh to the true extrema, and the spin–orbit shift", "the two mixed elements' chemical potentials differ as the energies of formation of AlN and GaN do, or as nearly as the contact allows", "in choosing the cells, any more or less N than a stoichiometric face has was priced at whichever end of the semiconductor's range of chemical potentials favours it least", "AlGaN₂ is an ordered crystal, which stands for the alloy with equal parts", "the search could add or remove outer atoms, so the element that meets the contact needn't be the one that usually ends this face"], "electron_barrier_eV": 0.47, "hole_barrier_eV": 3.71, "hse06_band_gap_eV": 4.18, "interface_energy_J_per_m2": 1.25, "interface_energy_with_no_reservoir_J_per_m2": 2.36, "values_are": "means over the cells", "cells_without_a_result": 0, "barrier_standard_error_eV": 0.27, "barrier_standard_error_is": "from the 0.27 eV by which such a contact's cells usually scatter", "chemical_potentials_against_the_elements_eV": {"Al": -2.6, "Ga": -0.65, "N": -0.65, "Sc": -1.77, "Pd": -0.59}, "cells": [{"contact_face": "(111)", "contact_strains_percent": [-3.0, -3.0], "area_angstrom2": 25.7, "formula": "Al14Ga13N27Pd18Sc8", "electron_barrier_eV": 0.47, "hole_barrier_eV": 3.71, "interface_energy_J_per_m2": 1.25, "rough_electron_barrier_at_the_opposite_face_eV": 2.29, "k_mesh": [6, 6, 1], "largest_force_eV_per_angstrom": 0.016, "relaxation_settled": true, "thickest_mixed_layer_angstrom": 0.0, "contact_atoms": 26, "contact_atoms_over_3.6_angstrom_from_the_semiconductors": 20, "structure_from_the_learned_potential": {"lattice_angstrom": [[4.718, 2.724, 0.0], [-4.718, 2.724, 0.0], [1.588, 0.923, 39.117]], "species": ["Sc", "Pd", "Pd", "Pd", "Pd", "Pd", "Pd", "Sc", "N", "Ga", "Al", "Al", "N", "N", "Ga", "Ga", "N", "Ga", "N", "N", "Al", "Al", "Al", "N", "N", "N", "Ga", "Ga", "Ga", "N", "N", "N", "Al", "Al", "Al", "N", "N", "N", "Ga", "Ga", "Ga", "N", "N", "N", "Al", "Al", "Al", "N", "N", "N", "Ga", "Ga", "Ga", "N", "N", "N", "Al", "Al", "Al", "N", "N", "N", "Sc", "Sc", "Pd", "Pd", "Pd", "Sc", "Pd", "Pd", "Pd", "Sc", "Pd", "Sc", "Pd", "Pd", "Pd", "Sc", "Pd", "Pd"], "cartesian_positions_angstrom": [[-0.018, 3.618, -15.302], [-0.022, 0.902, -15.325], [2.342, 2.261, -15.316], [-2.381, 2.257, -15.313], [3.888, 2.273, -12.931], [1.561, 3.628, -12.896], [-0.813, 2.248, -12.898], [-3.167, 3.622, -13.068], [1.609, 0.926, -10.047], [-0.043, 5.398, -10.566], [-1.513, 2.706, -10.492], [1.557, 2.778, -10.491], [-1.606, 0.926, -9.873], [0.002, 3.588, -9.826], [-1.573, 0.906, -7.909], [0.001, 3.63, -7.887], [4.73, 2.734, -7.288], [1.575, 0.907, -7.968], [1.578, 2.707, -7.279], [-1.588, 2.726, -7.28], [-1.578, 2.725, -5.375], [0.006, 0.004, -5.378], [1.576, 2.717, -5.375], [-3.146, 3.63, -4.808], [-1.571, 0.906, -4.817], [0.0, 3.631, -4.821], [-3.145, 3.632, -2.846], [-1.573, 0.908, -2.846], [0.0, 3.632, -2.846], [-1.573, 2.724, -2.178], [0.0, 0.0, -2.178], [1.573, 2.724, -2.178], [-1.573, 2.724, -0.286], [0.0, 0.0, -0.286], [1.573, 2.724, -0.286], [-3.145, 3.632, 0.286], [-1.573, 0.908, 0.286], [0.0, 3.632, 0.286], [-3.145, 3.632, 2.252], [-1.573, 0.908, 2.252], [0.0, 3.632, 2.252], [-1.573, 2.724, 2.919], [0.0, 0.0, 2.919], [1.573, 2.724, 2.919], [-1.571, 2.725, 4.794], [0.001, 0.001, 4.794], [1.574, 2.724, 4.794], [-3.144, 3.631, 5.402], [-1.574, 0.907, 5.402], [0.001, 3.634, 5.402], [-3.14, 3.631, 7.332], [-0.001, 3.64, 7.332], [3.139, 3.63, 7.332], [-0.0, 0.016, 8.042], [-1.561, 2.718, 8.042], [1.56, 2.719, 8.042], [-1.517, 2.695, 9.892], [0.003, 0.066, 9.891], [1.518, 2.697, 9.892], [3.079, 3.594, 10.61], [-0.002, 3.714, 10.61], [-3.077, 3.597, 10.611], [-1.571, 4.544, 12.159], [1.572, 4.544, 12.172], [-2.334, 3.189, 14.35], [2.354, 3.156, 14.352], [-0.02, 4.561, 14.353], [0.002, 1.819, 14.439], [1.567, 1.816, 16.728], [-0.779, 3.177, 16.729], [-0.786, 0.465, 16.729], [1.575, 4.541, 16.806], [-1.572, 1.821, 19.093], [-1.571, 4.542, 19.116], [-3.932, 3.182, 19.095], [0.785, 3.182, 19.095], [0.002, 4.545, 21.451], [-0.0, 1.818, 21.429], [2.357, 3.183, 21.449], [-2.36, 3.18, 21.451]]}, "structure_relaxed_in_r2scan": {"lattice_angstrom": [[4.718, 2.724, 0.0], [-4.718, 2.724, 0.0], [1.621, 0.927, 39.118]], "species": ["Sc", "Pd", "Pd", "Pd", "Pd", "Pd", "Pd", "Sc", "N", "Ga", "Al", "Al", "N", "N", "Ga", "Ga", "N", "Ga", "N", "N", "Al", "Al", "Al", "N", "N", "N", "Ga", "Ga", "Ga", "N", "N", "N", "Al", "Al", "Al", "N", "N", "N", "Ga", "Ga", "Ga", "N", "N", "N", "Al", "Al", "Al", "N", "N", "N", "Ga", "Ga", "Ga", "N", "N", "N", "Al", "Al", "Al", "N", "N", "N", "Sc", "Sc", "Pd", "Pd", "Pd", "Sc", "Pd", "Pd", "Pd", "Sc", "Pd", "Sc", "Pd", "Pd", "Pd", "Sc", "Pd", "Pd"], "cartesian_positions_angstrom": [[-0.06, 3.613, -15.316], [-0.056, 0.896, -15.334], [2.31, 2.251, -15.326], [-2.42, 2.245, -15.324], [3.861, 2.267, -12.934], [1.513, 3.608, -12.911], [-0.859, 2.241, -12.92], [-3.198, 3.616, -13.118], [1.615, 0.93, -10.014], [-0.04, 5.406, -10.606], [-1.51, 2.709, -10.518], [1.567, 2.782, -10.512], [-1.601, 0.931, -9.866], [0.006, 3.594, -9.831], [-1.569, 0.91, -7.929], [0.004, 3.632, -7.912], [4.735, 2.736, -7.278], [1.578, 0.909, -7.992], [1.58, 2.708, -7.268], [-1.585, 2.73, -7.268], [-1.577, 2.727, -5.384], [0.008, 0.006, -5.388], [1.577, 2.717, -5.384], [-3.144, 3.632, -4.792], [-1.57, 0.908, -4.802], [0.003, 3.634, -4.805], [-3.145, 3.632, -2.846], [-1.573, 0.908, -2.846], [0.0, 3.632, -2.846], [-1.573, 2.724, -2.178], [0.0, 0.0, -2.178], [1.573, 2.724, -2.178], [-1.573, 2.724, -0.286], [0.0, 0.0, -0.286], [1.573, 2.724, -0.286], [-3.145, 3.632, 0.286], [-1.573, 0.908, 0.286], [0.0, 3.632, 0.286], [-3.145, 3.632, 2.252], [-1.573, 0.908, 2.252], [0.0, 3.632, 2.252], [-1.573, 2.724, 2.919], [0.0, 0.0, 2.919], [1.573, 2.724, 2.919], [-1.572, 2.724, 4.806], [0.0, 0.002, 4.806], [1.571, 2.724, 4.805], [-3.143, 3.632, 5.392], [-1.575, 0.907, 5.391], [-0.001, 3.635, 5.392], [-3.14, 3.629, 7.345], [-0.001, 3.64, 7.345], [3.138, 3.629, 7.345], [-0.001, 0.014, 8.015], [-1.562, 2.718, 8.015], [1.56, 2.718, 8.015], [-1.527, 2.694, 9.898], [0.002, 0.058, 9.898], [1.521, 2.699, 9.898], [3.081, 3.595, 10.554], [-0.003, 3.707, 10.552], [-3.082, 3.597, 10.553], [-1.573, 4.541, 12.183], [1.569, 4.54, 12.218], [-2.34, 3.191, 14.338], [2.358, 3.155, 14.338], [-0.019, 4.553, 14.337], [-0.004, 1.817, 14.445], [1.569, 1.814, 16.722], [-0.781, 3.182, 16.725], [-0.788, 0.459, 16.725], [1.577, 4.543, 16.81], [-1.572, 1.819, 19.091], [-1.574, 4.542, 19.108], [-3.934, 3.182, 19.088], [0.784, 3.18, 19.086], [0.0, 4.542, 21.444], [-0.001, 1.82, 21.412], [2.361, 3.181, 21.439], [-2.358, 3.18, 21.442]]}}], "notes_on_the_results": {"notes": ["the search could add or remove atoms at the chemical potentials given, as if from a reservoir, and the interface energy includes what that gained; had the two crystals been their only source, with pure elements left over or the alloy's proportions shifted, the same cells would give 2.36 J/m², or less if those elements reacted in turn"]}, "run_times": ["structure search with the learned potential PET-MAD, 2 runs (80 to 130 atoms): 556 to 719 s each on 16 vCPUs (AMD EPYC).", "r²SCAN relaxation in our DFT code (80 atoms): 191 s on 16 vCPUs (AMD EPYC).", "r²SCAN single point in our DFT code (80 atoms): 173 s on 16 vCPUs (AMD EPYC)."]}